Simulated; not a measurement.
{"formula": "Sr4RhTi3O12", "space_group": "C2/m", "property": "relaxed structure and formation energy", "method": {"name": "r²SCAN", "program": "dft", "known_error": "On oxides and halides in our tests, it missed measured formation enthalpies by 0.07 eV per atom and volumes by 1% on average. Its competing phases and elements may have used any of our builds. Put on one zero, their energies agreed within 0.13 meV per atom in nine of ten, but about one magnetic run in fifty ended in another state."}, "notes": ["A learned potential took the relaxation's first steps, and DFT finished it. No distortion of lower symmetry was looked for, except any that an order of spins or orbitals brings, so the crystal may be unstable against one.", "The hull is built from a list of measured and predicted phases of these elements, in the same method. Most of those were relaxed by a learned potential and then loosely by DFT, which in a few left the potential's cell as it was.", "In our tests the cohesive energies of 22 transition metals missed by 0.4 eV per atom on average, and a compound carries its elements' errors in proportion.", "The states at the Fermi level are averaged over about 0.1 eV.", "A label such as Ti1 counts that element's sites, in the structure's order.", "The formation energy is relative to fcc Sr (ferromagnetic in r²SCAN, unlike the real metal; the moments lower that metal by about 8 meV per Sr atom), fcc Rh, ω-Ti (lower in r²SCAN than its usual form) and O₂ molecules.", "Without a U, r²SCAN can turn an insulating oxide or halide with moments into a metal.", "The calculation leaves out spin–orbit coupling, which is strong on Rh, and can change or remove the moments, and with them the order and any gap.", "r²SCAN can give a metal moments that are too large, or that the real one lacks, and can choose the wrong order."], "caution": "Some of these results are doubtful; see the notes after them.", "values": {"formation_energy_eV_per_atom": -3.055, "energy_above_hull_meV_per_atom": 3, "cohesive_energy_eV_per_atom": 6.09, "band_gap_eV": 0.0, "states_at_fermi_level_per_eV_per_atom": 0.27, "unenhanced_sommerfeld_coefficient_mJ_per_K2_per_mol_of_atoms": 0.65, "density_g_per_cm3": 5.49, "volume_Å3_per_atom": 11.93, "magnetic_order": "ferromagnetic", "kind_of_order_is_decided_in_this_method": true, "net_moment_μB_per_formula_unit": 1.0, "dimensions_of_bonding": 3, "is_polar": false, "nearest_neighbours_Å": {"Ti–O": 1.93, "Rh–O": 1.96, "Sr–O": 2.65}, "neighbours": {"Sr": "12 O at 2.65 to 2.90 Å [SrO₁₂ cuboctahedron]", "Rh": "6 O (2 at 1.96, 2 at 1.98 and 2 at 1.99 Å) [RhO₆ octahedron]", "Ti1, Ti2 and Ti3": "6 O at 1.93 to 1.97 Å [TiO₆ octahedron]", "O1, O3 and O5": "1 Ti at 1.93 to 1.95 Å, 1 Rh at 1.96 to 1.99 Å (Ti–O–Rh 170 to 180°) and 4 Sr at 2.65 to 2.90 Å", "O2, O4 and O6": "2 Ti at 1.95 to 1.97 Å (171 to 180° apart) and 4 Sr at 2.65 to 2.87 Å"}, "shortest_distances_of_other_pairs_Å": {"Sr–Ti": 3.37, "Sr–Rh": 3.39, "Sr–Sr": 3.89, "Rh–Ti": 3.89, "Ti–Ti": 3.89}, "lowest_mixture_of_other_formulas": [{"formula": "Sr3RhTi2O9", "space_group": "P-3m1", "share_of_atoms": 0.75, "formation_energy_eV_per_atom": -2.927, "structure_is_from": "Alexandria"}, {"formula": "SrTiO3", "space_group": "I4/mcm", "share_of_atoms": 0.25, "formation_energy_eV_per_atom": -3.454, "structure_is_from": "the Materials Project"}], "energy_above_that_mixture_meV_per_atom": 3}, "structure": {"cell": {"a": 7.782, "b": 7.837, "c": 7.823, "beta": 90.02}, "sites": [["Sr", "8j", 0.2497, 0.2501, 0.2517], ["Rh", "2a", 0, 0, 0], ["Ti", "2b", 0, 0.5, 0], ["Ti", "2c", 0, 0, 0.5], ["Ti", "2d", 0, 0.5, 0.5], ["O", "4g", 0, 0.2528, 0], ["O", "4h", 0, 0.2508, 0.5], ["O", "4i", 0.0211, 0, 0.7463], ["O", "4i", 0.2502, 0, 0.4803], ["O", "4i", 0.2507, 0, 0.0209], ["O", "4i", 0.4804, 0, 0.7498]], "relaxed_in": "r²SCAN", "before_relaxation": {"source": "a guess, made by putting other elements into another crystal's structure, and relaxing or resizing it with learned potentials", "space_group": "P-1", "cell": {"a": 5.523, "b": 5.534, "c": 7.825, "alpha": 90, "beta": 90.04, "gamma": 90.02}, "sites": [["Sr", "2i", 0.0021, 0.5007, 0.7498], ["Sr", "2i", 0.4977, 0, 0.2502], ["Rh", "1a", 0, 0, 0], ["Ti", "1b", 0, 0, 0.5], ["Ti", "1e", 0.5, 0.5, 0], ["Ti", "1h", 0.5, 0.5, 0.5], ["O", "2i", 0.0002, 0.027, 0.7459], ["O", "2i", 0.2462, 0.2545, 0.4864], ["O", "2i", 0.2459, 0.2601, 0.0137], ["O", "2i", 0.2546, 0.7537, 0.5127], ["O", "2i", 0.2598, 0.7539, 0.987], ["O", "2i", 0.4986, 0.4745, 0.7485]]}}, "notes_on_the_results": {"notes": ["The crystal's relaxation began in space group P-1 with 20 atoms in the primitive cell, and ended within 0.03 Å of the higher symmetry of space group C2/m.", "Through its 12 O, Sr shares faces with 6 Sr, 2 Rh and 6 Ti, and corners with 12 Sr. Through its 6 O, Rh shares faces with 8 Sr, and corners with 6 Ti. Through its 6 O, Ti1 shares faces with 8 Sr, and corners with 4 Rh and 2 Ti (Ti–O–Ti 171°). Through its 6 O, Ti2 shares faces with 8 Sr, and corners with 2 Rh and 4 Ti (Ti–O–Ti 171 to 180°). Through its 6 O, Ti3 shares faces with 8 Sr, and corners with 6 Ti (Ti–O–Ti 171 to 180°).", "Another structure of this formula, one built by analogy with a form of Sr₄Ti₃IrO₁₂, in space group P-1, is level with the crystal, and has nearly the same volume.", "Its Fermi level lies about 0.6 eV below a gap of about 1.0 eV, with 1 hole between them for every 20 atoms."]}, "run_times": {"relaxation_and_ground_state": ["The learned potential PET-MAD, first guess at the structure, which DFT may not use (20 atoms): 17 s on 4 vCPUs (AMD EPYC).", "r²SCAN single point, 19 runs: from 9 s (20 atoms, 108 k-points, light settings) to 91 s (80 atoms, 30 k-points, spin-polarised, light settings) on 16 vCPUs (AMD EPYC), summing to 8.5 min.", "r²SCAN relaxation, 9 runs: from 40 s (20 atoms, 378 k-points, 4 steps) to 8.8 min (80 atoms, 48 k-points, spin-polarised, 8 steps) on 16 vCPUs (AMD EPYC), summing to 38 min.", "r²SCAN single point with band energies, 3 runs (20 atoms, 432 k-points, spin-polarised): from 69 s (bands at 15 k-points) to 97 s (bands at 454 k-points) on 16 vCPUs (AMD EPYC), summing to 4.0 min.", "Together these used 13 vCPU-hours."]}}